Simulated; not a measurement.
{"formula": "SrCuSi", "space_group": "P6_3/mmc", "property": "plasma frequency and Fermi velocity", "method": {"name": "r²SCAN", "program": "The DFT code and BoltzTraP2 26.3.1", "known_error": "In our tests on 28 metals, its plasma frequencies missed the measured ones by 13% in the median and were mostly too high, most of all in the magnets Fe and FeSn, at 1.7 and 2.6 times the measured."}, "notes": ["BoltzTraP2 interpolated the bands from 816 irreducible k-points. The sums over the Fermi surface are at 300 K, without spin–orbit coupling. The plasma frequency is Drude's, unscreened. All electrons are taken to have one mean free path λ, which isn't calculated. Correlations that make electrons heavier are left out."], "values": {"plasma_frequency_eV": 4.88, "rms_fermi_velocity_1e5_m_per_s": 5.67, "resistivity_times_mean_free_path_1e-16_ohm_m2": 15.0, "lowest_plasma_frequency_eV": 1.02, "highest_plasma_frequency_eV": 5.93, "resistivity_times_mean_free_path_along_best_axis_1e-16_ohm_m2": 10.4, "resistivity_times_mean_free_path_along_worst_axis_1e-16_ohm_m2": 155}, "structure": {"cell": {"a": 4.082, "c": 9.402}, "sites": [["Sr", "2a", 0, 0, 0], ["Cu", "2c", "1/3", "2/3", 0.25], ["Si", "2d", "1/3", "2/3", 0.75]], "relaxed_in": "r²SCAN", "starting_structure": "a calculated one from the Materials Project"}, "ground_state": {"method": "r²SCAN", "program": "dft", "energy_above_hull_meV_per_atom": 31, "magnetic_order": "none"}, "notes_on_the_results": {"notes": ["The plasma frequency is 5.93 eV in the ab plane and 1.02 along c, with a root mean square of 4.88. On their own k-mesh, these sums have 0.64 states per eV and atom at the Fermi level.", "The resistivity times λ is 10.4 × 10⁻¹⁶ Ω m² in the ab plane and 155 along c, with a harmonic mean of 15.0."]}, "run_times": {"this_property": ["r²SCAN single point with band energies, 2 runs (6 atoms, 500 k-points): 9 s (bands at 57 k-points) and 11 s (bands at 120 k-points) on 4 vCPUs (AMD EPYC).", "r²SCAN single point with band energies, 5 runs (6 atoms, 500 k-points): from 7 s to 10 s (both of those: bands at 320 k-points) on 16 vCPUs (AMD EPYC), summing to 40 s.", "BoltzTraP2, band interpolation and Boltzmann transport, 4 runs (6 atoms, 4 bands): from 7 s (336 irreducible k-points) to 12 s (57 irreducible k-points) on 4 vCPUs (Intel Xeon), summing to 39 s.", "Together these used 15 vCPU-minutes."]}}